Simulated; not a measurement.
{"formula": "CsUOsO6", "space_group": "Imma", "property": "magnetic ground state among collinear orders", "method": {"name": "r²SCAN", "program": "dft", "known_error": "On insulators without a U in our tests, it told rightly whether a magnet has a net moment or is an antiferromagnet in 124 of 135, missed measured ordered moments by 0.4 μB on average, and gave an order to 9 of 22 that really have none. Its competing phases and elements may have used any of our builds. Put on one zero, their energies agreed within 0.13 meV per atom in nine of ten, but about one magnetic run in fifty ended in another state."}, "notes": ["The moments are spins alone, and a site's is that within a sphere whose radius is about 0.4 of its atom's shortest bond. That holds only a third to three quarters of a 4d or 5d ion's spin.", "A label such as O3 counts that element's sites, in the structure's order.", "The values with spin–orbit coupling rest on a further run, with no atom moved and the spins started along c. All the others leave it out.", "The ground state's two gaps alone don't show whether spin–orbit coupling has inverted the bands.", "With spin–orbit coupling a gap in r²SCAN is usually too narrow, unless the bands are inverted, so it needn't be nearer the real one than the gap without.", "The magnetic orders were compared without spin–orbit coupling, which is strong on Os, and can change which is lowest."], "caution": "Some of these results are doubtful; see the notes after them.", "values": {"magnetic_order": "antiferromagnetic", "kind_of_order_is_decided_in_this_method": true, "net_moment_μB_per_formula_unit": 0.0, "site_moments_μB": {"Os": [0.99, -0.99], "O3": [0.05, -0.05]}, "with_spin_orbit": {"sizes_of_spin_moments_μB": {"Os": 0.94}, "net_spin_moment_μB_per_formula_unit": 0.07}, "without_it_on_the_same_k_points": {"sizes_of_spin_moments_μB": {"Os": 1.0}, "net_spin_moment_μB_per_formula_unit": 0.0}, "list_of_orders": [{"order": "the ground state's order (spins opposed in all of the Os–Os pairs at 3.65 Å and all at 6.60 Å)", "energy_meV_per_magnetic_atom": -197}, {"order": "spins opposed in all of the Os–Os pairs at 3.65 Å and half at 6.60 Å", "energy_meV_per_magnetic_atom": -196}, {"order": "spins opposed in all of the Os–Os pairs at 3.65 Å and none at 6.60 Å", "energy_meV_per_magnetic_atom": -190}, {"order": "spins opposed in half of the Os–Os pairs at 3.65 Å and half at 6.60 Å", "energy_meV_per_magnetic_atom": -69}, {"order": "parallel spins (0.5 μB on Os)", "energy_meV_per_magnetic_atom": 0}]}, "structure": {"cell": {"a": 7.297, "b": 7.845, "c": 10.603}, "sites": [["Cs", "4e", 0, 0.25, 0.6087], ["U", "4a", 0, 0, 0], ["Os", "4c", 0.25, 0.25, 0.25], ["O", "4e", 0, 0.25, 0.2936], ["O", "4e", 0, 0.25, 0.9235], ["O", "16j", 0.2037, 0.0741, 0.1237]], "relaxed_in": "r²SCAN", "starting_structure": "a calculated one from the Alexandria database"}, "ground_state": {"method": "r²SCAN", "program": "dft", "energy_above_hull_meV_per_atom": 0}, "notes_on_the_results": {"notes": ["By their coarse meshes of k-points, the list's energies can be several meV off.", "Spins are opposed in all of the Os–Os pairs at 3.65 Å. The spins form alternating (101) layers, 3.0 Å apart. The pairs that O bridges at over 140° are Os–O–Os at 3.65 Å (152°), all opposed.", "This is the lowest state found from 17 collinear starts. The list's distances and energies, per Os, are from rougher runs with fewer k-points, on one structure close to the final one. With the two compared states relaxed and with the full k-points, this state lies 181 meV per Os below parallel spins. The list leaves out further states, from −12.5 up. In the list, the state at 0 is a metal.", "Without a U, the gap in r²SCAN of a compound with moments on an open d shell can be several times too narrow."]}}